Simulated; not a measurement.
{"formula": "W3Mo3B4", "space_group": "Amm2", "property": "plasma frequency and Fermi velocity", "method": {"name": "r²SCAN", "program": "The DFT code and BoltzTraP2 26.3.1", "known_error": "In our tests on 28 metals, its plasma frequencies missed the measured ones by 13% in the median and were mostly too high, most of all in the magnets Fe and FeSn, at 1.7 and 2.6 times the measured."}, "notes": ["BoltzTraP2 interpolated the bands from 728 irreducible k-points. The sums over the Fermi surface are at 300 K, without spin–orbit coupling. The plasma frequency is Drude's, unscreened. All electrons are taken to have one mean free path λ, which isn't calculated. Correlations that make electrons heavier are left out."], "values": {"plasma_frequency_eV": 5.79, "rms_fermi_velocity_1e5_m_per_s": 5.82, "resistivity_times_mean_free_path_1e-16_ohm_m2": 9.29, "lowest_plasma_frequency_eV": 5.3, "highest_plasma_frequency_eV": 6.03, "resistivity_times_mean_free_path_along_best_axis_1e-16_ohm_m2": 8.97, "resistivity_times_mean_free_path_along_worst_axis_1e-16_ohm_m2": 9.81}, "structure": {"cell": {"a": 3.15, "b": 8.524, "c": 8.515}, "sites": [["W", "2a", 0, 0, 0], ["W", "4e", 0.5, 0.2496, 0.4223], ["Mo", "2a", 0, 0, 0.3429], ["Mo", "4d", 0, 0.171, 0.6726], ["B", "2b", 0.5, 0, 0.5582], ["B", "2b", 0.5, 0, 0.7881], ["B", "4e", 0.5, 0.1145, 0.1715]], "relaxed_in": "r²SCAN", "starting_structure": "a calculated one from the Alexandria database"}, "ground_state": {"method": "r²SCAN", "program": "dft", "energy_above_hull_meV_per_atom": 51, "magnetic_order": "none"}, "notes_on_the_results": {"notes": ["The plasma frequency is 6.03 eV along c, 6.02 along b and 5.30 along a, with a root mean square of 5.79. On their own k-mesh, these sums have 0.43 states per eV and atom at the Fermi level.", "The resistivity times λ is 8.97 × 10⁻¹⁶ Ω m² along c, 9.14 along b and 9.81 along a, with a harmonic mean of 9.29."]}, "run_times": {"this_property": ["r²SCAN single point with band energies (10 atoms, 400 k-points, bands at 118 k-points): 24 s on 4 vCPUs (AMD EPYC).", "r²SCAN single point with band energies, 4 runs (10 atoms, 400 k-points): from 10 s (bands at 300 k-points) to 20 s (bands at 728 k-points) on 16 vCPUs (AMD EPYC), summing to 66 s.", "BoltzTraP2, band interpolation and Boltzmann transport, 3 runs (10 atoms, 6 bands): from 12 s (118 irreducible k-points) to 13 s (728 irreducible k-points) on 4 vCPUs (AMD EPYC), summing to 38 s.", "Together these used 22 vCPU-minutes."]}}